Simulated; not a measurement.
{"material": "amorphous Ge₃₁As₂₅Sb₁₃Te₃₁", "nominal_atomic_percent": {"As": 25.0, "Ge": 31.0, "Sb": 13.0, "Te": 31.0}, "how_its_cells_were_made": "A learned potential (a NEP) cooled 6 melts of about 100 atoms (starting temperature 1200 K) at 0.7 K/ps, under 0.3 GPa, and another, PET-MAD, annealed them. VASP, in r²SCAN+rVV10 without spin, then relaxed each glass's atoms and volume at 0 K. The melts were cooled under a load, which was chosen to bring six trial glasses near their measured densities. So fast a quench leaves more disorder than a real glass has, and the composition may really crystallise or unmix.", "cell": "Number 4 of 6. One cell's values scatter about the glass's.", "atoms_in_the_cell": {"As": 25, "Ge": 31, "Sb": 13, "Te": 31}, "structure": {"method": "A learned potential's quench, last relaxed in r²SCAN+rVV10 by our DFT code.", "cubic_cell_side_angstrom": 14.267, "positions_angstrom": {"As": [[8.33, 5.55, 12.53], [2.09, 12.95, 1.29], [11.67, 2.09, 13.38], [3.86, 3.08, 6.9], [1.9, 9.35, 13.27], [4.11, 3.44, 10.69], [2.95, 5.03, 0.08], [5.39, 2.46, 12.56], [12.03, 0.92, 8.55], [10.82, 7.91, 10.78], [4.64, 5.89, 10.96], [13.96, 0.9, 10.13], [7.74, 3.83, 0.85], [2.44, 12.85, 11.53], [4.8, 2.99, 2.94], [13.38, 5.73, 5.95], [3.53, 9.09, 7.36], [1.33, 1.78, 12.59], [7.92, 7.91, 13.17], [5.14, 5.49, 13.33], [12.36, 13.04, 2.82], [3.54, 1.16, 1.61], [1.48, 5.87, 12.51], [5.61, 0.09, 0.74], [11.63, 6.91, 0.01]], "Ge": [[0.45, 3.86, 11.5], [5.62, 7.74, 14.11], [3.59, 5.59, 6.71], [11.72, 6.55, 7.53], [11.03, 2.85, 9.77], [5.32, 10.32, 2.06], [12.35, 0.19, 11.95], [5.78, 12.74, 2.62], [14.01, 6.23, 14.26], [1.46, 11.74, 3.51], [6.77, 1.89, 1.92], [7.86, 13.94, 7.95], [3.28, 2.61, 13.83], [5.06, 1.87, 5.1], [11.11, 10.3, 7.86], [6.17, 12.28, 6.81], [13.93, 1.99, 0.16], [7.98, 14.08, 11.86], [5.39, 14.19, 12.06], [12.21, 3.84, 11.7], [11.15, 13.37, 10.06], [10.78, 5.89, 12.18], [8.3, 0.99, 3.61], [1.33, 11.77, 13.52], [4.1, 11.42, 8.05], [8.78, 7.39, 1.24], [0.03, 0.02, 1.76], [3.64, 11.0, 10.45], [0.69, 12.92, 9.8], [4.26, 9.9, 14.09], [5.93, 8.4, 7.41]], "Sb": [[13.0, 6.95, 3.63], [5.84, 2.89, 8.75], [11.55, 9.32, 4.41], [7.23, 5.71, 10.08], [10.31, 4.2, 1.58], [12.01, 9.19, 12.83], [1.01, 7.54, 5.33], [1.38, 2.15, 7.51], [14.25, 3.1, 5.1], [7.11, 4.84, 3.34], [9.34, 10.54, 13.24], [11.63, 1.81, 5.72], [12.91, 13.44, 5.46]], "Te": [[8.26, 12.69, 3.49], [10.03, 4.62, 8.16], [1.16, 8.11, 1.23], [1.83, 12.63, 7.44], [5.32, 0.19, 9.24], [3.24, 9.74, 3.58], [8.74, 12.18, 10.04], [2.45, 8.77, 9.74], [8.67, 2.19, 10.79], [1.35, 0.88, 4.01], [9.37, 13.41, 13.95], [4.5, 13.52, 4.95], [13.48, 10.68, 2.31], [14.19, 4.14, 1.67], [9.86, 5.61, 3.98], [6.21, 7.42, 2.49], [10.75, 1.67, 2.86], [10.35, 12.44, 6.38], [13.07, 12.57, 13.63], [9.85, 8.09, 6.51], [7.56, 8.44, 9.47], [13.05, 7.49, 9.56], [12.83, 11.33, 9.92], [13.38, 10.03, 6.42], [7.61, 2.13, 5.89], [9.46, 9.94, 1.7], [6.25, 6.0, 6.41], [0.77, 4.5, 8.94], [2.66, 5.49, 4.2], [6.97, 10.07, 5.63], [5.68, 10.47, 11.94]]}}, "density": {"method": "The volume that VASP's r²SCAN+rVV10 gave after the learned potential's quench.", "known_error": "It was about 4% under the measured density in 32 chalcogenide glasses and films.", "g_per_cm3": 5.52}, "thermal_conductivity": {"method": "Calculated by the harmonic theory of Allen and Feldman, in r²SCAN+rVV10 without spin, by our plane-wave PAW DFT code. That relaxed the cell's atoms again at its volume, to 0.003 eV/Å, and found its force constants by perturbation theory, at 300 eV and Γ. They were interpolated to 4×4×4 wavevectors, with the long-ranged forces of the Born charges. A mode's diffusivity sums its couplings to the others by the heat flux, and we gave that sum's delta function a Gaussian's standard deviation of 0.38 meV, which is four spacings of the lower half of the modes. The modes have Bose–Einstein statistics, and the structure is frozen at every temperature. Anharmonicity, the long free paths of sound waves, any electrons' heat and a film's interfaces are left out.", "known_error": "It usually reads low, and it failed its check on changes. For about 35 chalcogenide glasses and films at room temperature, it gave a median of about 0.75 of the measured value, and 0.6 to 1.15 for eight in ten. Most bulk selenides read about 0.7, as did Ge₂Sb₂Te₅, the best-measured film, while one laboratory's films and two Te-rich glasses mostly read high. It followed the changes among bulk Ge–Ga–Se glasses, but among like tellurides it did worse than assuming none. Other temperatures are unchecked, and many such glasses soften or crystallise below 600 K.", "at_300_k_w_per_m_k": 0.168, "along_x_y_and_z_at_300_k_w_per_m_k": [0.156, 0.192, 0.157], "by_temperature_w_per_m_k": {"100 K": 0.154, "150 K": 0.162, "200 K": 0.166, "250 K": 0.167, "300 K": 0.168, "400 K": 0.169, "500 K": 0.169, "600 K": 0.17}}, "dielectric_response": {"method": "Perturbation theory in r²SCAN+rVV10 by our DFT code, on one shifted k-point, with the ions' part from the harmonic modes at Γ. One soft mode can dominate that part in a cell.", "known_error": "These weren't checked against measurements, and defect levels in a quenched cell's gap can inflate them. In 99 chalcogenide cells the electronic constant was a median 6% above that of a method in VASP, and the static one 9%. In this cell, the program warned that the k-points may be too few for this response.", "electronic_dielectric_constant": 21.3, "static_dielectric_constant": 31.7, "mean_born_charges_e": {"As": -0.88, "Ge": 1.77, "Sb": 1.91, "Te": -1.86}}, "run_times": ["r²SCAN+rVV10 relaxation, perturbation theory with a field and Allen–Feldman sums in our DFT code (100 atoms): 1,082 s on 16 vCPUs (AMD EPYC)."]}